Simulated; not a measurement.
{"formula": "NaCr2ThO8", "space_group": "I-4m2", "property": "band gap", "method": {"name": "HSE06, without phonons or spin–orbit coupling, but for the values that name the coupling", "program": "dft", "known_error": "In our tests on 44 magnetic insulators of 3d metals, HSE06 missed the measured gap, mostly an edge of absorption, by 0.7 eV on average, and was usually too wide."}, "notes": ["Whether the gap is direct is judged in the zone of the magnetic cell, which is twice as large as the crystal's primitive cell and folds its bands.", "HSE06 can hold up moments and open a false gap in a compound that is really a metal, as many with one d electron or a mixed valence are.", "That is with the moments along c, and is only an estimate, since a magnet's band edges may be other states in the two methods.", "The remaining notes are on the crystal's structure and ground state.", "r²SCAN+U can choose the wrong magnetic order, or give one to a crystal that really has none."], "structure": {"cell": {"a": 7.187, "c": 6.429}, "sites": [["Na", "2a", 0, 0, 0], ["Cr", "2b", 0, 0, 0.5], ["Cr", "2c", 0, 0.5, 0.25], ["Th", "2d", 0, 0.5, 0.75], ["O", "8i", 0.1873, 0, 0.3403], ["O", "8i", 0.3229, 0, 0.9113]], "relaxed_in": "r²SCAN+U (U = 1 eV on Cr)", "starting_structure": "a calculated one from the Alexandria database"}, "values": {"band_gap_eV": 2.13, "gap_type": "indirect", "least_direct_gap_eV": 2.2, "band_gap_with_spin_orbit_eV": 2.13, "sizes_of_the_largest_moments_within_atomic_spheres_μB": {"Cr": 0.76}}, "ground_state": {"method": "r²SCAN+U", "program": "dft", "energy_above_hull_meV_per_atom": 19, "band_gap_eV": 0.58, "band_gap_with_spin_orbit_eV": 0.57, "magnetic_order": "antiferromagnetic"}, "notes_on_the_results": {"notes": ["Spin–orbit coupling doesn't change the gap in r²SCAN+U on this structure, and so is taken not to change HSE06's."]}, "run_times": {"this_property": ["HSE06 single point with band energies (24 atoms, 36 k-points, bands at 5 k-points, spin-polarised): 50 s on 16 vCPUs (AMD EPYC)."]}}